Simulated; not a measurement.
{"formula": "YNiZnSi2", "space_group": "I-4m2", "property": "electric field gradients and quadrupole couplings", "method": {"name": "r²SCAN", "program": "our DFT code", "known_error": "In our tests on 74 crystals, 83 quadrupole couplings of various elements lay typically 10% from the measured ones, and within 25% four times in five, though small ones can be far off."}, "notes": ["The gradients are for atoms at rest. Vzz is the tensor's principal value of largest size. A coupling is the size of eQVzz/h, for the isotope's tabulated quadrupole moment Q (Stone, IAEA, INDC(NDS)-0833, 2021).", "The gradient at Ni is less sure than the known error says. In our repeats of gradients over 0.3 × 10²¹ V/m² that passed our other checks, our DFT code's and VASP's sizes differed by over a quarter at 17 of 48 sites of Ni and 12 of 44 of Ir, against 4% of all others."], "caution": "Some of these results are doubtful; see the notes after them.", "structure": {"cell": {"a": 3.945, "c": 10.059}, "sites": [["Y", "2a", 0, 0, 0], ["Ni", "2c", 0, 0.5, 0.25], ["Zn", "2d", 0, 0.5, 0.75], ["Si", "4e", 0, 0, 0.3827]], "relaxed_in": "r²SCAN", "starting_structure": "a calculated one from the Alexandria database"}, "values": {"sites": {"Y": {"Vzz_1e21_V_per_m2": 1.28, "asymmetry": 0.0}, "Ni": {"Vzz_1e21_V_per_m2": -0.93, "asymmetry": 0.0, "isotope": "61Ni", "quadrupole_coupling_size_MHz": 3.66, "highest_NQR_line_MHz": 1.83}, "Zn": {"Vzz_1e21_V_per_m2": -1.21, "asymmetry": 0.0, "Vzz_axis": "along c", "isotope": "67Zn", "quadrupole_coupling_size_MHz": 3.56, "highest_NQR_line_MHz": 1.07}, "Si": {"Vzz_1e21_V_per_m2": 1.4, "asymmetry": 0.86}}}, "ground_state": {"method": "r²SCAN", "program": "our DFT code", "energy_above_hull_meV_per_atom": 26, "magnetic_order": "none"}, "notes_on_the_results": {"notes": ["At Y, Ni and Si, a coarser mesh of k-points may change the gradient by up to a quarter, or by 0.04 × 10²¹ V/m² where it is small.", "Where the asymmetry is near 1, Vzz's sign and axis say little."]}, "run_times": {"this_property": ["Our DFT code, r²SCAN single point with electric field gradients, 2 runs (5 atoms): 37 s (5,400 k-points) and 37 s (2,304 k-points) on 4 vCPUs."]}}